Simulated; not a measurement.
{"formula": "CoPa2ZrS5", "space_group": "Cmc2_1", "property": "magnetic ground state among collinear orders", "method": {"name": "r²SCAN", "program": "dft", "known_error": "On compounds of Ce, Yb and the actinides in our tests, it told rightly whether a magnet has a net moment or is an antiferromagnet in 29 of 41, and gave moments to 30 of 43 that have no magnetic order. Its competing phases and elements may have used any of our builds. Put on one zero, their energies agreed within 0.13 meV per atom in nine of ten, but about one magnetic run in fifty ended in another state."}, "notes": ["The moments are spins alone, and a site's is that within a sphere whose radius is about 0.4 of its atom's shortest bond.", "A label such as Pa1 counts that element's sites, in the structure's order.", "The values with spin–orbit coupling rest on a further run, with no atom moved and the spins started along c. All the others leave it out.", "Few compounds of Pa have been made, so a missing competing phase is likelier than usual.", "A partly filled 5f shell has several states in r²SCAN, and a calculation can end in one that is up to 0.1 eV per atom above the lowest, with another gap and another ranking of the magnetic orders. In our tests, r²SCAN's volumes for metals with moments on uranium, plutonium or americium ran from 6% too small to 15% too large.", "DFT can miss strong correlation in the 5f bands of protactinium, so the real states at the Fermi level may be quite different.", "r²SCAN can give a metal moments that are too large, or that the real one lacks, and can choose the wrong order.", "r²SCAN puts the magnetic metals Cr, Fe and Co too low in energy beside many of their compounds, so this crystal's energy above the hull may be too high."], "caution": "Some of these results are doubtful; see the notes after them.", "structure": {"cell": {"a": 3.638, "b": 16, "c": 11.545}, "sites": [["Co", "4a", 0, 0.0582, 0], ["Pa", "4a", 0, 0.3809, 0.2858], ["Pa", "4a", 0, 0.3914, 0.9316], ["Zr", "4a", 0, 0.3279, 0.6026], ["S", "4a", 0, 0.0037, 0.3352], ["S", "4a", 0, 0.1612, 0.605], ["S", "4a", 0, 0.1881, 0.9468], ["S", "4a", 0, 0.1948, 0.2679], ["S", "4a", 0, 0.4859, 0.5986]], "relaxed_in": "r²SCAN", "starting_structure": "a calculated one from the Alexandria database"}, "values": {"magnetic_order": "antiferromagnetic", "kind_of_order_is_decided_in_this_method": false, "net_moment_μB_per_formula_unit": 0.0, "site_moments_μB": {"Co": [0.06, -0.06], "Pa1": [0.65, -0.65], "Pa2": [0.59, -0.59]}, "with_spin_orbit": {"sizes_of_spin_moments_μB": {"Pa": 0.54}}, "without_it_on_the_same_k_points": {"sizes_of_spin_moments_μB": {"Pa": 0.61}}, "list_of_orders": [{"order": "spins opposed in all of the Co–Pa1 pairs at 3.23 Å, none of the Co–Pa2 pairs at 3.33 Å, all of the Pa1–Pa2 pairs at 4.02 Å, all at 4.11 Å, all at 5.00 Å, none of the bridged Co–Pa2 pairs at 5.38 Å, all of the Pa1–Pa2 pairs at 5.42 Å and all at 5.49 Å (0.2 μB on Co)", "energy_meV_per_magnetic_atom": -2.2}, {"order": "spins opposed in all of the Co–Pa1 pairs at 3.23 Å, all of the Co–Pa2 pairs at 3.33 Å, none of the Pa1–Pa2 pairs at 4.02 Å, all at 4.11 Å, none at 5.00 Å, all of the bridged Co–Pa2 pairs at 5.38 Å, none of the Pa1–Pa2 pairs at 5.42 Å and all at 5.49 Å (0.5 μB on Co)", "energy_meV_per_magnetic_atom": -1.0}, {"order": "the ground state's order (spins opposed in all of the Pa1–Pa2 pairs at 4.02 Å, none at 4.11 Å, all at 5.00 Å, all at 5.42 Å and none at 5.49 Å)", "energy_meV_per_magnetic_atom": -0.5}, {"order": "Co opposed to Pa (spins opposed in all of the Co–Pa1 pairs at 3.23 Å, all of the Co–Pa2 pairs at 3.33 Å, none of the Pa1–Pa2 pairs at 4.02 Å, none at 4.11 Å, none at 5.00 Å, all of the bridged Co–Pa2 pairs at 5.38 Å, none of the Pa1–Pa2 pairs at 5.42 Å and none at 5.49 Å) (0.6 μB on Co)", "energy_meV_per_magnetic_atom": 0}, {"order": "spins opposed in all of the Co–Pa1 pairs at 3.23 Å, none of the Co–Pa2 pairs at 3.33 Å, all of the Pa1–Pa2 pairs at 4.02 Å, all at 4.11 Å, none at 5.00 Å, all of the bridged Co–Pa2 pairs at 5.38 Å, all of the Pa1–Pa2 pairs at 5.42 Å and all at 5.49 Å (0.2 μB on Co)", "energy_meV_per_magnetic_atom": 1.1}]}, "ground_state": {"method": "r²SCAN", "program": "dft", "energy_above_hull_meV_per_atom": 59}, "notes_on_the_results": {"notes": ["By their coarse meshes of k-points, the list's energies can be several meV off.", "The moments on protactinium are the spins alone, without the orbital moment, which opposes the spin and is usually as large or larger. The real moments on protactinium, and their order, may be quite different, and in many such metals they vanish.", "The magnetic order is undecided, since the lowest states are too close to rank with confidence. One of them has a net moment of 0.7 μB per formula unit, and the values are for another. Spins are parallel out to 3.64 Å, and opposed in all of the Pa1–Pa2 pairs at 4.01 Å and in none at 4.09 Å. The spins form alternating (010) layers, 3.6 to 4.4 Å apart. The pairs that S bridges at over 140° are Pa–S–Pa at 5.42 Å (167°), all opposed; and Pa–S–Pa at 5.48 Å (149°), all parallel.", "This is the lowest state found from 43 collinear starts. The list's distances and energies, per Pa, are from rougher runs with fewer k-points, on the structure relaxed from parallel spins. With the two compared states relaxed and with the full k-points, this state lies 2.3 meV per Pa below the state that parallel spins led to. The order that is lowest in the list ends 1.1 meV per Pa above this one. Some spins of a parallel start turned over by themselves, so there is no relaxed parallel state to compare with. The list leaves out further states, from −0.4 up."]}}